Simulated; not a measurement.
{"formula": "KCdMnCl6", "space_group": "C2/c", "property": "magnetic ground state among collinear orders", "method": {"name": "r²SCAN+U+rVV10 (U = 1.7 eV on Mn)", "program": "dft", "known_error": "On oxides and halides with a U in our tests, it told rightly whether a magnet has a net moment or is an antiferromagnet in 158 of 184, missed measured ordered moments by 0.3 μB on average, and gave an order to 10 of 11 that really have none. Its competing phases and elements may have used any of our builds. Put on one zero, their energies agreed within 0.13 meV per atom in nine of ten, but about one magnetic run in fifty ended in another state."}, "notes": ["The moments are spins alone, and a site's is that within a sphere whose radius is about 0.4 of its atom's shortest bond.", "A label such as Cl2 counts that element's sites, in the structure's order.", "In our tests on five chlorides and bromides, the gap in r²SCAN with a U was up to 1.5 eV too narrow."], "caution": "Some of these results are doubtful; see the notes after them.", "values": {"magnetic_order": "ferromagnetic", "kind_of_order_is_decided_in_this_method": false, "net_moment_μB_per_formula_unit": 4.0, "magnetisation_T": 0.19, "site_moments_μB": {"Mn": 3.79, "Cl2": -0.04, "Cl3": 0.04, "Cl1": -0.05}, "list_of_orders": [{"order": "parallel spins", "energy_meV_per_magnetic_atom": 0}, {"order": "spins opposed in none of the Mn–Mn pairs at 6.42 Å and half at 7.50 Å", "energy_meV_per_magnetic_atom": 0.0}, {"order": "spins opposed in none of the Mn–Mn pairs at 6.42 Å and all at 7.50 Å", "energy_meV_per_magnetic_atom": 0.0}, {"order": "spins opposed in half of the Mn–Mn pairs at 6.42 Å and none at 7.50 Å", "energy_meV_per_magnetic_atom": 0.2}, {"order": "spins opposed in all of the Mn–Mn pairs at 6.42 Å and all at 7.50 Å", "energy_meV_per_magnetic_atom": 0.7}]}, "structure": {"cell": {"a": 6.814, "b": 10.886, "c": 13.305, "beta": 93.53}, "sites": [["K", "4a", 0, 0, 0], ["Cd", "4e", 0, 0.3178, 0.25], ["Mn", "4e", 0, 0.6673, 0.25], ["Cl", "8f", 0.1301, 0.4866, 0.8547], ["Cl", "8f", 0.1676, 0.1876, 0.8507], ["Cl", "8f", 0.2059, 0.1787, 0.3651]], "relaxed_in": "r²SCAN+U+rVV10 (U = 1.7 eV on Mn)", "starting_structure": "a calculated one from the Alexandria database"}, "ground_state": {"method": "r²SCAN+U+rVV10", "program": "dft", "energy_above_hull_meV_per_atom": 42}, "notes_on_the_results": {"notes": ["By their coarse meshes of k-points, the list's energies can be several meV off.", "The lowest orders that were compared lie within 1 meV per magnetic atom of each other, so in this method the crystal would order only below about 10 K, if at all, unless other pairs of spins couple more strongly.", "The crystal's relaxation began in space group P-31c with 18 atoms in the primitive cell, and didn't keep that symmetry.", "The magnetic order is undecided, since the lowest states are too close to rank with confidence. One of them has opposed spins and no net moment, and the values are for another.", "This is the lowest state found from nine collinear starts. The list's distances and energies, per Mn, are from rougher runs with fewer k-points, on the structure relaxed from parallel spins. The gap depends on the order: in r²SCAN+U+rVV10 and on the same k-points, another state, with opposed spins and no net moment, has a gap that is 0.06 eV wider. In the rougher runs, an opposed order at +0.3 meV per Mn has a gap in r²SCAN+U+rVV10 that is 0.11 eV wider than parallel spins'. The list leaves out further states, from +0.3 up.", "The electrons with a U may settle in several states, and this is the lowest that a search found in this cell. A run that starts from free atoms' orbitals, with high parallel spins, ends instead in a metal. That lies 2 meV per atom above the lowest state that a search of the orbitals finds, with both on a starting guess that a learned potential had relaxed and DFT hadn't."]}}